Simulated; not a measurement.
{"what": "The least recoil energy that knocks Hf off a surface, as in sputtering and in the ion step of plasma atomic layer etching", "surface": "bare monoclinic HfO₂(-111), then modified (O replaced by S: 1 in the cell, or 0.8 per nm²)", "kick": "It's given to the Hf atom, along the outward normal.", "series": "Other records change the material, its ending, the modifier, its coverage, the kicked atoms or the angle.", "method": "Born–Oppenheimer molecular dynamics in plane-wave PAW DFT, with r²SCAN in VASP, a cutoff of 400 eV and no dipole correction. It has Γ alone, Gaussian smearing of 0.08 eV, whose free energy it follows, and the PAW files Hf_pv, O and S.", "search": "The kicked atoms are given one common velocity, and the rest start still, at 0 K. Velocity Verlet moves them on VASP's forces, with no thermostat and a time step that keeps each move under about 0.1 Å. As bonds stretch, the electrons are solved again from spin-polarised starts, and a lower state is taken. A trial near the threshold then goes back to about where that state became the lower. The energy that it still gains is added to the outward motion of the kicked atoms and their ligands. A trial ends once the leading atom has turned back, or has come clear, with whatever it carries, by 2.5 Å more than the covalent radii's sum and at least 4 Å, or by 0.8 Å less once it's over the whole slab and pulled by under 0.2 eV/Å. One that does neither in 1.6 ps or 700 steps, or that nears the slab's next image, counts as not leaving. One that is clear counts as leaving if it has energy to spare. That is its kinetic energy along the normal, less the binding that remains and the numerical drift of the total energy, of which a hot molecule, or one with atoms that weren't kicked, is charged only its rise's share. The binding comes from the slab and the fragment calculated apart, each neutral and as it stands. Kicks are tried until one that takes it off and one that doesn't lie within 6%. That assumes that a stronger kick never does less, which can fail where the atom runs into others or can take them with it. Where that seemed likely, a weaker kick was tried too.", "limits": "This is one site and one direction, and counts only the first flight. What leaves is taken to be neutral, and the electrons stay in their lowest state that was found. Their total spin is free to change, which a real flight may be too quick for, and would then cost more. There are no vibrations, which would spread the threshold, and no spin–orbit coupling, which would lower it for a heavy open-shell atom. It isn't the ion energy at which sputtering begins, since an ion passes on only part of its energy, and that has to be turned outwards.", "check_against_measurements": "Three thresholds in r²SCAN were checked against electron-beam damage. A threshold's largest part is the energy to free an atom, which was checked by 24 elements' cohesive energies, without zero-point or spin–orbit terms. In r²SCAN those are a mean of 0.36 eV (6%) off, and the differences between elements 0.51 eV (25%), of which 94% have the right sign. The three thresholds meet the marks that were set beforehand, and those differences miss theirs, of 20%. Neither check has a surface of this sort, so it's unchecked.", "slab": "Hf₃₆O₇₁S, over 131 Å². The slab was cut from the bulk crystal, with 3 trilayers, of which the lowest is held. Its back is bare and relaxed. The modified layer is the lowest, in r²SCAN+rVV10 in our DFT code, of those that learned potentials proposed after 6,350 trial structures. A plasma leaves a layer that is less ordered, and often thicker. Its lattice is r²SCAN+rVV10's, from our DFT code. Its free atoms were relaxed in r²SCAN in VASP, to a largest force of 0.04 eV/Å.", "threshold_in_r²SCAN": {"eV": 17.3, "between_eV": [17.0, 17.93], "found": "where the spare energy vanishes, by interpolation", "the_Hf_leaves_just_above_it_as": "HfOS"}, "the_kicked_atoms": {"about": "In r²SCAN, before the kick. Bonds are judged by distance, up to 1.25 times the covalent radii's sum, but none is counted between a compound's cations, and only one for an H on a non-metal. Bader's charges scatter by about 0.1 e between like atoms.", "kicked_mass_Da": 178.5, "depth_of_the_Hf_under_the_highest_atom_Å": 1.13, "bonds_to_the_rest_Å": {"Hf–O": [1.97, 2.0, 2.06, 2.21, 2.26], "Hf–S": [2.65]}, "in_the_way": "Going straight, a kicked Hf would pass 1.77 Å from O 104. They're 1.97 Å apart at rest, and their covalent radii sum to 2.41. That atom is carried off too.", "Bader_charges_e": {"the_kicked_Hf": 2.54, "mean_of_the_atoms_that_hold_it": {"O": -1.29, "S": -1.2}}, "the_slab's_gap_on_these_k_points_eV": 4.38}, "frozen_removal_energy": {"about": "The energy to take the kicked atoms far away with every atom frozen, theirs and the slab's, as single points on the r²SCAN structure. The slab and the free atoms are each neutral, and each the lowest that a few starting spins led to. The other methods start from r²SCAN's electronic states, and only rVV10 has long-range dispersion. Nothing relaxes, so it's more than a desorption energy.", "eV": {"r²SCAN": 23.47, "r²SCAN+rVV10": 23.79, "PBEsol": 23.57, "RPBE": 21.27, "HSE06": 23.52}, "the_methods": "agree that it costs energy", "spread_eV": 2.52, "spread_%_of_r²SCAN's": 10.7, "moments_in_r²SCAN_μB": {"free Hf": 2, "the slab that is left": 4.0}}, "trials_in_r²SCAN": [{"kick_eV": 17.0, "outcome": "HfOS comes clear, but would fall back", "after_fs": 383, "steps_calculated": 139, "highest_rise_Å": 4.8, "binding_that_remains_eV": 0.19, "spare_eV": -0.26, "drift_of_the_total_energy_%_of_the_kick": 3.0}, {"kick_eV": 17.93, "outcome": "HfOS leaves", "after_fs": 290, "steps_calculated": 110, "highest_rise_Å": 5.05, "kinetic_energy_along_the_normal_eV": 0.9, "binding_that_remains_eV": 0.2, "spare_eV": 0.49, "drift_of_the_total_energy_%_of_the_kick": 2.4}, {"kick_eV": 22.07, "outcome": "HfOS leaves", "after_fs": 223, "steps_calculated": 105, "highest_rise_Å": 5.92, "kinetic_energy_along_the_normal_eV": 3.92, "spare_eV": 3.55, "gained_by_changes_of_spin_state_eV": 0.01, "drift_of_the_total_energy_%_of_the_kick": 1.8}, {"kick_eV": 33.16, "outcome": "HfOS leaves", "after_fs": 155, "steps_calculated": 91, "highest_rise_Å": 6.37, "kinetic_energy_along_the_normal_eV": 12.2, "binding_that_remains_eV": 0.15, "spare_eV": 11.72, "gained_by_changes_of_spin_state_eV": 0.01, "drift_of_the_total_energy_%_of_the_kick": 1.3}], "the_slowest_flight_that_left": {"about": "In r²SCAN, after the kick of 17.93 eV. The rise, the kinetic energy and the pull are along the normal, for the centre of mass of the kicked atoms with any ligands that hung on them, less any that have broken away. Their moment is that within the PAW spheres, which hold only part of it.", "columns": ["fs", "rise_Å", "kinetic_energy_eV", "the_cell's_potential_energy_eV", "pull_back_eV_per_Å", "moment_μB"], "rows": [[13.46, 0.58, 15.8, 1.87, 5.42, 0.0], [24.7, 1.03, 13.45, 3.63, 5.07, 0.0], [39.48, 1.56, 10.83, 5.59, 4.76, 0.0], [53.08, 2.0, 8.84, 7.49, 4.27, 0.0], [70.91, 2.51, 5.96, 10.12, 7.35, 0.0], [94.83, 3.02, 3.11, 12.12, 3.71, 0.0], [129.43, 3.5, 1.09, 12.49, 0.71, 0.0], [170.8, 4.0, 1.1, 14.17, 2.34, 0.0], [231.33, 4.51, 0.91, 14.47, -1.89, 0.0], [284.56, 5.01, 0.48, 14.3, -2.28, 0.0]], "hardest_pull_eV_per_Å": 7.41, "at_a_rise_of_Å": 2.58, "as_HfOS_comes_clear": {"angle_from_the_normal_deg": 13, "kinetic_energy_of_its_sideways_motion_eV": 0.05, "kinetic_energy_of_its_rotation_and_vibration_eV": 1.75, "kinetic_energy_of_the_slab_eV": 1.55, "largest_move_of_an_atom_of_the_slab_Å": 0.74}}, "least_energy_of_a_particle_that_could_give_the_kick": {"about": "By the kinematics of one elastic head-on collision, from the r²SCAN threshold. They hold only for one direct hit from behind the atom, as by an electron that has crossed a thin foil, and aren't thresholds for a plasma's ions.", "an_ion_eV": {"He": 202.0, "Ne": 47.4, "Ar": 29.0, "Kr": 19.9, "Xe": 17.7}, "an_electron_keV": 793.0}, "tests_of_the_method": {"The frozen removal energy in r²SCAN on a shifted 2×2 mesh": {"eV": 23.49, "difference_eV": 0.02, "difference_%": 0.1}}, "structure": {"about": "In Å, with atoms counted from 0.", "cell": [[11.87, 0.0, 0.0], [-4.945, 11.033, 0.0], [0.0, 0.0, 23.0]], "symbols": ["O", "O", "O", "O", "O", "O", "O", "O", "O", "Hf", "Hf", "Hf", "O", "O", "O", "Hf", "Hf", "Hf", "Hf", "Hf", "Hf", "O", "O", "O", "Hf", "Hf", "Hf", "O", "O", "O", "O", "O", "O", "O", "O", "O", "O", "O", "O", "O", "O", "O", "O", "O", "O", "Hf", "Hf", "Hf", "O", "O", "O", "Hf", "Hf", "Hf", "Hf", "Hf", "Hf", "O", "O", "O", "Hf", "Hf", "Hf", "O", "O", "O", "O", "O", "O", "O", "O", "O", "O", "O", "O", "O", "O", "O", "O", "O", "O", "Hf", "Hf", "Hf", "O", "O", "O", "Hf", "Hf", "Hf", "Hf", "Hf", "Hf", "O", "O", "O", "Hf", "Hf", "Hf", "O", "O", "O", "O", "O", "O", "O", "O", "S"], "positions": [[-3.286, 10.529, 2.0], [2.319, 6.852, 2.0], [7.924, 3.174, 2.0], [4.985, 4.093, 2.448], [10.59, 0.416, 2.448], [-0.62, 7.771, 2.448], [4.385, 0.5, 2.553], [5.045, 7.855, 2.553], [-1.22, 4.177, 2.553], [-1.768, 9.662, 2.904], [3.837, 5.984, 2.904], [9.442, 2.306, 2.904], [2.559, 4.306, 2.949], [8.164, 0.628, 2.949], [-3.046, 7.983, 2.949], [3.79, 2.556, 3.16], [4.451, 9.911, 3.16], [-1.815, 6.234, 3.16], [0.645, 3.773, 3.445], [6.25, 0.095, 3.445], [6.91, 7.45, 3.445], [1.771, 1.988, 3.136], [2.431, 9.343, 3.136], [8.036, 5.665, 3.136], [0.579, 0.316, 3.425], [1.239, 7.671, 3.425], [6.844, 3.994, 3.425], [5.826, 2.098, 3.943], [6.486, 9.454, 3.943], [0.221, 5.776, 3.943], [0.09, 9.564, 4.154], [5.695, 5.886, 4.154], [-0.571, 2.208, 4.154], [-2.697, 10.416, 4.492], [2.908, 6.738, 4.492], [8.513, 3.06, 4.492], [3.738, 2.888, 5.124], [4.396, 10.246, 5.12], [-1.869, 6.567, 5.129], [1.032, 3.849, 5.492], [6.629, 0.18, 5.489], [7.296, 7.529, 5.491], [0.227, 0.261, 5.734], [0.884, 7.62, 5.73], [6.495, 3.948, 5.729], [5.484, 2.026, 6.023], [6.146, 9.376, 6.025], [-0.123, 5.7, 6.025], [4.218, 0.431, 6.221], [4.873, 7.787, 6.195], [-1.384, 4.104, 6.199], [0.368, 9.596, 6.272], [5.975, 5.921, 6.264], [-0.29, 2.231, 6.266], [-2.666, 10.877, 6.506], [2.935, 7.22, 6.488], [8.546, 3.546, 6.49], [-1.566, 9.022, 6.56], [4.036, 5.347, 6.564], [9.64, 1.67, 6.557], [2.768, 3.754, 6.724], [8.371, 0.08, 6.718], [-2.83, 7.436, 6.748], [1.777, 1.824, 7.042], [2.414, 9.199, 7.032], [8.031, 5.526, 7.049], [1.616, 5.598, 7.26], [7.216, 1.922, 7.257], [-3.997, 9.265, 7.258], [4.521, 2.895, 7.628], [5.157, 10.238, 7.621], [-1.083, 6.548, 7.634], [0.37, 10.056, 8.289], [6.007, 6.416, 8.263], [-0.255, 2.698, 8.267], [-2.377, 10.874, 8.645], [3.217, 7.234, 8.592], [8.835, 3.548, 8.581], [2.428, 3.693, 8.805], [8.027, 0.025, 8.803], [-3.119, 7.398, 8.843], [1.416, 1.78, 9.326], [2.044, 9.144, 9.332], [7.669, 5.488, 9.33], [0.172, 0.134, 9.57], [0.888, 7.449, 9.661], [6.497, 3.827, 9.58], [2.01, 5.683, 9.304], [7.617, 2.026, 9.298], [-3.699, 9.383, 9.346], [4.47, 3.272, 9.584], [5.079, 10.589, 9.583], [-1.109, 6.783, 9.623], [5.715, 1.548, 9.856], [6.296, 8.848, 9.791], [0.104, 5.109, 9.807], [-0.476, 10.94, 9.872], [5.056, 7.159, 9.839], [-1.194, 3.424, 9.852], [3.872, 5.292, 10.195], [9.465, 1.611, 10.209], [3.286, 1.736, 10.271], [3.902, 9.043, 10.285], [-2.337, 5.29, 10.289], [1.062, 10.057, 10.733], [6.583, 6.308, 10.735], [0.335, 2.581, 10.747], [-1.835, 8.971, 10.998]], "held_atoms": [0, 1, 2, 3, 4, 5, 6, 7, 8, 9, 10, 11, 12, 13, 14, 15, 16, 17, 18, 19, 20, 21, 22, 23, 24, 25, 26, 27, 28, 29, 30, 31, 32, 33, 34, 35], "kicked_atoms": [96], "direction_of_the_kick": [0, 0, 1], "moves_of_over_0.2_Å_by_the_end_of_the_trial_at_17.93_eV": {"O 63": [0.05, 0.05, -0.37], "O 64": [0.17, -0.13, -0.04], "O 65": [0.08, 0.09, 0.19], "O 72": [0.05, -0.64, 0.0], "O 73": [-0.06, -0.24, 0.16], "O 74": [-0.05, -0.35, 0.23], "O 75": [-0.56, 0.22, -0.01], "O 79": [-0.12, -0.17, 0.0], "O 80": [0.37, 0.33, 0.26], "Hf 81": [-0.12, 0.04, 0.68], "Hf 82": [0.13, -0.25, -0.32], "O 84": [-0.11, -0.19, 0.71], "O 85": [0.13, -0.14, 0.28], "O 86": [0.04, -0.04, 0.27], "Hf 88": [-0.26, -0.15, 0.0], "Hf 89": [-0.17, 0.07, -0.08], "Hf 90": [-0.02, -0.21, 0.1], "Hf 91": [-0.08, -0.09, 0.18], "Hf 92": [0.19, -0.06, -0.13], "O 94": [-0.11, -0.12, -0.34], "O 95": [0.0, -0.15, -0.23], "Hf 96": [0.3, 0.66, 5.05], "Hf 97": [0.05, -0.13, 0.16], "O 100": [-0.17, -0.13, 0.06], "O 101": [-0.21, 0.41, 0.55], "O 104": [-1.75, 1.43, 5.97], "O 105": [0.12, 0.0, 0.18], "O 106": [-0.31, 0.14, 0.36], "S 107": [0.4, 1.18, 2.65]}}, "run_times": ["r²SCAN relaxation in VASP (108 atoms): 753 s on 32 vCPUs (AMD EPYC).", "single point in VASP (r²SCAN), 8 runs (105 to 108 atoms): 114 to 3,604 s each on 32 vCPUs (AMD EPYC, Intel Xeon).", "single points of a free atom or molecule in VASP, in several spin states (r²SCAN), 5 runs (1 to 3 atoms): 78 to 712 s each on 16 vCPUs (AMD EPYC, Intel Xeon).", "a leg of a r²SCAN trajectory in VASP, 13 runs (108 atoms): 765 to 4,708 s each on 32 vCPUs (AMD EPYC, Intel Xeon).", "single points in VASP (r²SCAN, r²SCAN+rVV10, PBEsol, RPBE), 2 runs (107 to 108 atoms): 190 to 781 s each on 32 vCPUs (AMD EPYC, Intel Xeon).", "single points of a free atom or molecule in VASP, in several spin states (r²SCAN, r²SCAN+rVV10, PBEsol, RPBE) (1 atoms): 642 s on 16 vCPUs (AMD EPYC).", "r²SCAN single point in VASP, with Bader's charges by critic2 (108 atoms): 187 s on 32 vCPUs (AMD EPYC).", "single points in VASP (r²SCAN, HSE06), 2 runs (107 to 108 atoms): 823 to 4,316 s each on 32 vCPUs (AMD EPYC).", "single points of a free atom or molecule in VASP, in several spin states (r²SCAN, HSE06) (1 atoms): 798 s on 16 vCPUs (Intel Xeon)."]}